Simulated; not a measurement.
{"material": "amorphous Si₅₅Al₄₀Ti₅ oxide", "family": "silicate glasses and oxynitrides", "design": {"base": "Si", "second": "Al", "second_percent": 40, "third": "Ti", "third_percent": 5, "fourth": null, "fourth_percent": 0, "nitrogen": 0}, "nominal_atomic_percent": {"Al": 14.29, "O": 64.29, "Si": 19.64, "Ti": 1.79}, "method": "One cell of this glass, which learned potentials quenched from the melt and DFT then relaxed. One cell's values scatter about the glass's. Springs kept the hot anions from pairing. So fast a quench leaves more disorder than a real glass has, and the composition may really crystallise or unmix. VASP then calculated the cells in r²SCAN+rVV10 at one k-point, without spin. A cell counts as relaxed if no force is over 0.15 eV/Å. A learned potential proposes how the ions follow a strain or a field, and directions in which it slides are pinned. That can leave one cell's modulus a fifth too high. The moduli are Voigt's averages, an upper bound. Neighbours are counted within 1.32 times the cation's usual distance to its three nearest anions, and their means are over the cations. The mean bond length averages each kind of bond's median. The formation energy is from the elements' crystals and molecules, whose runs had their own cutoff and k-meshes, with no correction. The electrons' responses are plain r²SCAN's. The spectrum is of independent electrons on a finer mesh, with the empty bands raised by HSE06's shift. Tauc's line is fitted where α is 30,000 to 200,000 per cm, and no gap is given where it ends well below the cells' lowest transitions. The index is at 633 nm, from ε∞ in a finite field, with that spectrum's dispersion.", "check_against_measurements": {"summary": "Against measurements on dense films and bulk glasses of oxides and oxynitrides, this method's mean error, and its root-mean-square error in a change, were: density 1% low and 5% (45 cases); Young's modulus 18% low and 21% (29 cases); index 1% high and 3% (34 cases); dielectric constant κ 3% low and 37% (76 cases); Tauc gap 13% low and 23% (31 cases, and 1 with no value). Over amorphous materials of all sorts, they were 1% high and 2% for 50 bond lengths, and 1% high and 13% for 53 coordination numbers. No formation energy or thermal conductivity was compared.", "properties": {"density": {"bar": "met", "least_change_taken_as_resolved": "12%"}, "Young's modulus": {"bar": "missed, with an error in a change of 21% (23% among films), against a bar of 11% and 64% for predicting no change", "least_change_taken_as_resolved": "26%"}, "refractive index": {"bar": "missed, with an error in a change of 4.1% among films, against a bar of 3.5% and 19% for predicting no change", "least_change_taken_as_resolved": "7%"}, "dielectric constant κ": {"bar": "missed, with an error in a change of 37% (45% among films), against a bar of 15% and 90% for predicting no change", "least_change_taken_as_resolved": "57%"}, "Tauc gap": {"bar": "missed, with an error in a change of 23%, against a bar of 9% and 39% for predicting no change", "least_change_taken_as_resolved": "26%"}, "mean bond length": {"bar": "missed, with an error in a change of 2.7% among films, against a bar of 2% and 22% for predicting no change", "least_change_taken_as_resolved": "4%"}, "mean coordination number": {"bar": "missed, with an error in a change of 13% (15% among films), against a bar of 10% and 69% for predicting no change", "least_change_taken_as_resolved": "17%"}}}, "atoms_in_the_cell": {"Al": 14, "O": 63, "Si": 19, "Ti": 2}, "density_g_per_cm3": 2.61, "youngs_modulus_gpa": 81.357, "mean_coordination": 4.057, "mean_bond_length_angstrom": 1.686, "formation_energy_ev_per_atom": -3.03, "static_dielectric_constant": 5.845, "refractive_index": 1.588, "bulk_modulus_gpa": 51.392, "shear_modulus_gpa": 32.907, "electronic_dielectric_constant": 2.481, "hse06_gap_between_levels_at_gamma_ev": 4.244, "failures": [], "structure_from_the_learned_potential": {"cubic_cell_side_angstrom": 10.88, "positions_angstrom": {"Al": [[3.946, 8.194, 7.931], [6.281, 0.388, 0.484], [2.236, 6.076, 6.766], [1.105, 1.646, 6.519], [9.473, 3.755, 9.388], [2.437, 6.445, 9.785], [2.301, 3.656, 2.779], [3.623, 0.047, 6.812], [3.341, 8.617, 4.805], [10.342, 10.465, 2.175], [4.043, 1.877, 4.766], [0.205, 5.665, 2.576], [2.022, 0.488, 3.814], [5.745, 7.988, 2.802]], "O": [[0.942, 5.101, 6.148], [0.664, 0.144, 7.201], [1.788, 4.865, 9.527], [5.151, 1.299, 3.589], [2.741, 2.092, 3.449], [6.543, 6.771, 9.77], [10.299, 6.895, 6.945], [7.43, 7.433, 3.408], [7.901, 7.426, 7.68], [3.633, 9.224, 6.456], [5.104, 0.767, 6.185], [3.206, 0.535, 8.378], [7.431, 0.648, 7.558], [2.565, 9.774, 3.832], [9.828, 4.485, 7.88], [6.841, 2.771, 6.104], [7.693, 2.759, 0.981], [5.791, 9.574, 3.53], [1.967, 2.868, 7.355], [9.764, 6.658, 3.337], [6.594, 5.107, 7.682], [4.064, 6.21, 10.282], [1.68, 6.468, 2.913], [9.53, 0.777, 1.227], [0.447, 3.796, 3.206], [10.872, 2.278, 5.353], [9.065, 2.338, 3.271], [5.327, 7.349, 7.4], [10.708, 5.825, 0.915], [2.024, 3.994, 1.142], [9.227, 9.372, 2.967], [1.691, 7.684, 10.701], [4.201, 7.466, 3.611], [4.657, 0.85, 10.438], [3.647, 5.083, 7.174], [7.422, 0.371, 10.151], [2.478, 7.212, 8.108], [6.435, 5.28, 4.851], [0.785, 9.948, 9.64], [7.3, 0.456, 4.866], [5.425, 9.804, 0.813], [3.388, 4.743, 3.662], [8.588, 5.007, 10.685], [8.7, 7.507, 1.058], [2.789, 10.036, 0.423], [9.774, 7.066, 9.557], [2.596, 0.917, 5.567], [0.509, 9.437, 1.364], [8.123, 2.717, 9.143], [7.108, 0.65, 2.156], [9.218, 5.026, 5.33], [5.646, 7.13, 1.353], [4.244, 3.183, 5.904], [9.785, 9.206, 7.977], [0.365, 0.869, 3.249], [2.367, 2.276, 10.209], [4.329, 9.169, 9.296], [6.042, 4.743, 0.481], [9.718, 0.726, 8.919], [7.964, 4.836, 2.43], [4.327, 2.891, 8.548], [2.656, 6.982, 5.278], [10.793, 3.271, 10.393]], "Si": [[1.476, 3.638, 10.533], [9.441, 7.657, 8.07], [1.405, 9.218, 0.068], [6.302, 0.195, 3.606], [8.16, 1.135, 8.956], [5.499, 6.255, 0.038], [10.287, 5.288, 6.588], [7.518, 4.368, 0.936], [6.555, 6.686, 8.157], [8.45, 1.685, 1.909], [2.998, 6.288, 3.777], [3.605, 1.692, 9.406], [4.226, 10.004, 10.633], [6.716, 1.151, 6.23], [9.488, 6.437, 0.115], [8.859, 7.862, 2.646], [3.407, 3.513, 7.333], [10.605, 2.393, 3.801], [10.718, 10.44, 8.445]], "Ti": [[8.061, 5.635, 4.067], [5.907, 4.302, 6.255]]}}, "structure_relaxed_by_dft": {"cubic_cell_side_angstrom": 10.863, "positions_angstrom": {"Al": [[3.931, 8.184, 7.912], [6.285, 0.363, 0.477], [2.214, 6.071, 6.752], [1.108, 1.645, 6.519], [9.441, 3.751, 9.373], [2.419, 6.436, 9.765], [2.297, 3.654, 2.78], [3.621, 0.051, 6.795], [3.337, 8.601, 4.798], [10.326, 10.462, 2.187], [4.044, 1.891, 4.759], [0.197, 5.649, 2.583], [2.018, 0.493, 3.813], [5.735, 7.972, 2.804]], "O": [[0.942, 5.076, 6.117], [0.697, 0.128, 7.19], [1.774, 4.854, 9.51], [5.166, 1.325, 3.589], [2.741, 2.09, 3.443], [6.525, 6.762, 9.751], [10.291, 6.874, 6.926], [7.413, 7.421, 3.403], [7.89, 7.401, 7.657], [3.633, 9.213, 6.442], [5.098, 0.773, 6.165], [3.23, 0.534, 8.366], [7.417, 0.642, 7.542], [2.556, 9.761, 3.832], [9.815, 4.469, 7.863], [6.855, 2.76, 6.049], [7.68, 2.755, 0.976], [5.766, 9.562, 3.519], [1.976, 2.859, 7.354], [9.75, 6.656, 3.339], [6.577, 5.089, 7.667], [4.041, 6.2, 10.268], [1.68, 6.445, 2.906], [9.526, 0.788, 1.225], [0.441, 3.797, 3.213], [10.843, 2.282, 5.369], [9.034, 2.341, 3.28], [5.311, 7.337, 7.377], [10.682, 5.803, 0.922], [2.011, 3.98, 1.144], [9.201, 9.375, 2.973], [1.673, 7.671, 10.681], [4.2, 7.448, 3.614], [4.663, 0.842, 10.435], [3.618, 5.092, 7.177], [7.432, 0.352, 10.132], [2.457, 7.211, 8.092], [6.411, 5.294, 4.822], [0.782, 9.946, 9.639], [7.307, 0.434, 4.851], [5.429, 9.764, 0.811], [3.394, 4.725, 3.672], [8.571, 4.998, 10.655], [8.688, 7.504, 1.057], [2.784, 10.021, 0.43], [9.76, 7.049, 9.535], [2.6, 0.932, 5.56], [0.498, 9.422, 1.376], [8.088, 2.718, 9.125], [7.099, 0.644, 2.143], [9.197, 5.001, 5.312], [5.633, 7.112, 1.356], [4.256, 3.19, 5.909], [9.776, 9.191, 7.965], [0.357, 0.875, 3.264], [2.365, 2.265, 10.198], [4.32, 9.137, 9.287], [6.02, 4.73, 0.469], [9.715, 0.75, 8.874], [7.948, 4.842, 2.411], [4.333, 2.899, 8.554], [2.643, 6.975, 5.272], [10.766, 3.251, 10.366]], "Si": [[1.465, 3.624, 10.517], [9.429, 7.643, 8.049], [1.397, 9.206, 0.081], [6.298, 0.194, 3.593], [8.148, 1.135, 8.935], [5.48, 6.245, 0.037], [10.27, 5.266, 6.564], [7.5, 4.36, 0.923], [6.539, 6.669, 8.136], [8.436, 1.686, 1.908], [2.998, 6.272, 3.774], [3.615, 1.69, 9.402], [4.222, 9.976, 10.622], [6.715, 1.142, 6.205], [9.473, 6.428, 0.114], [8.845, 7.861, 2.649], [3.412, 3.521, 7.338], [10.576, 2.397, 3.813], [10.71, 10.427, 8.43]], "Ti": [[8.04, 5.624, 4.056], [5.923, 4.287, 6.223]]}}, "run_times": ["melt and quench on the learned potential PET-MAD-S 1.6 (with VASP's single points, to correct its pressure), 6 runs (98 to 101 atoms): 4,562 to 8,018 s each on 4 vCPUs (AMD EPYC, Intel Xeon).", "r²SCAN+rVV10 relaxation in VASP, 6 runs (98 to 101 atoms): 219 to 543 s each on 16 vCPUs (AMD EPYC, Intel Xeon).", "r²SCAN response to a field in VASP, 4 runs (98 to 101 atoms): 1,116 to 1,881 s each on 16 vCPUs (AMD EPYC).", "r²SCAN+rVV10 force constants in VASP, 4 runs (98 to 101 atoms): 425 to 674 s each on 16 vCPUs (AMD EPYC).", "r²SCAN+rVV10 elastic constants in VASP, 6 runs (98 to 101 atoms): 938 to 1,543 s each on 16 vCPUs (AMD EPYC).", "HSE06 levels in VASP, 4 runs (98 to 101 atoms): 106 to 249 s each on 16 vCPUs (AMD EPYC).", "r²SCAN optical spectrum in VASP, 4 runs (98 to 101 atoms): 571 to 705 s each on 16 vCPUs (AMD EPYC)."]}